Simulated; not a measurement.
{"formula": "Na2UTe3", "space_group": "C2/m", "property": "band gap", "method": {"name": "HSE06, without phonons or spin–orbit coupling", "program": "dft", "known_error": "In our tests HSE06 and r²SCAN disagreed on which magnets are half-metals, as on Co₂MnSi and Co₂FeSi, and we have no test of one spin's gap against measurement."}, "notes": ["HSE06 exaggerates a metal's splitting of the spins, and can make a half-metal of one that really has no such gap, or no moments.", "The calculation keeps the crystal's symmetry, so it could miss a gap that needs orbitals or charges to order, or atoms to pair.", "The remaining notes are on the crystal's structure and ground state.", "A partly filled 5f shell has several states in r²SCAN, and a calculation can end in one that is up to 0.1 eV per atom above the lowest, with another gap and another ranking of the magnetic orders. In our tests, r²SCAN's volumes for metals with moments on uranium ran from 4% too small to 7% too large.", "DFT can miss strong correlation in the 5f bands of uranium, so the real states at the Fermi level may be quite different.", "The ground state's two gaps alone don't show whether spin–orbit coupling has inverted the bands.", "r²SCAN+rVV10 can give a metal moments that are too large, or that the real one lacks, and can choose the wrong order."], "caution": "The crystal's structure or ground state is in some doubt; see the notes after the results.", "values": {"band_gap_eV": 0.0, "gap_of_one_spin_eV": 2.73}, "structure": {"cell": {"a": 7.732, "b": 13.392, "c": 7.815, "beta": 109.29}, "sites": [["Na", "2a", 0, 0, 0], ["Na", "2d", 0, 0.5, 0.5], ["Na", "4g", 0, 0.3395, 0], ["U", "4h", 0, 0.1674, 0.5], ["Te", "4i", 0.2296, 0, 0.737], ["Te", "8j", 0.2455, 0.175, 0.2626]], "relaxed_in": "r²SCAN+rVV10", "starting_structure": "a calculated one, made by putting other elements into a structure from the Materials Project or the Crystallography Open Database and relaxing it with the learned potential PET-OMat"}, "ground_state": {"method": "r²SCAN+rVV10", "program": "dft", "energy_above_hull_meV_per_atom": 0, "band_gap_eV": 0.0, "band_gap_with_spin_orbit_eV": 0.05, "magnetic_order": "ferromagnetic", "kind_of_order_is_decided_in_this_method": false}, "notes_on_the_results": {"notes": ["The valence and conduction bands overlap, by at least 0.06 eV.", "It is a half-metal in HSE06: the minority spin has a gap of 2.73 eV, with the Fermi level about 0.7 eV above the gap's lower edge.", "In r²SCAN+rVV10 it is a half-metal too.", "The remaining notes are on the crystal's structure and ground state.", "The ground state's moments on uranium are the spins alone, without the orbital moments that spin–orbit coupling brings. The real moments on uranium, and their order, may be quite different, and in many such metals they vanish.", "The magnetic order is undecided, since an order that lay near or below parallel spins in rougher runs has no final run on this structure.", "The gap depends on the magnetic order: on the k-points of the final runs in r²SCAN+rVV10, an order with opposed spins at +11.9 meV per U has a gap of about 0.4 eV, where the given order has none.", "The ground state's bands, in r²SCAN+rVV10, touch or overlap only slightly, and that functional can close a real gap."]}, "run_times": {"this_property": ["HSE06 single point with band energies, 2 runs (12 atoms, 48 k-points, bands at 10 k-points, spin-polarised): 11 to 32 min each on 32 vCPUs (Intel Xeon).", "PBEsol+U single point, 4 runs (12 atoms, 8 k-points, spin-polarised): 16 s to 4.2 min each on 4 vCPUs, summing to 6.5 min.", "PBEsol+U search for the lowest filling of the orbitals (12 atoms, 8 k-points, spin-polarised, light settings): 3.8 min on 4 vCPUs (Intel Xeon).", "HSE06 single point with band energies, with its SCF unconverged, 4 runs (12 atoms, 48 k-points, bands at 10 k-points, spin-polarised): 1.9 to 4.4 min each on 32 vCPUs, summing to 12 min.", "Together these used 31 vCPU-hours."]}}